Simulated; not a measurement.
{"formula": "K2NaZnB5O10", "space_group": "C2/c", "property": "relaxed structure and formation energy", "method": {"name": "r²SCAN", "program": "dft", "known_error": "On oxides and halides in our tests, it missed measured formation enthalpies by 0.07 eV per atom and volumes by 1% on average. Its competing phases and elements may have used any of our builds. Put on one zero, their energies agreed within 0.13 meV per atom in nine of ten, but about one magnetic run in fifty ended in another state."}, "notes": ["A learned potential took the relaxation's first steps, and DFT finished it. No distortion of lower symmetry was looked for, except any that an order of spins or orbitals brings, so the crystal may be unstable against one.", "The hull is built from a list of measured and predicted phases of these elements, in the same method. Most of those were relaxed by a learned potential and then loosely by DFT, which in a few left the potential's cell as it was.", "A label such as K1 counts that element's sites, in the structure's order.", "Our list of phases has no other structure of this formula, so none was compared.", "The gap in r²SCAN is typically 20 to 30% too narrow, by our tests."], "values": {"formation_energy_eV_per_atom": -2.442, "energy_above_hull_meV_per_atom": 1, "cohesive_energy_eV_per_atom": 5.79, "band_gap_eV": 4.74, "gap_is_direct": false, "least_direct_gap_eV": 4.82, "density_g_per_cm3": 2.58, "volume_Å3_per_atom": 12.92, "magnetic_order": "none", "dimensions_of_bonding": 3, "is_polar": false, "nearest_neighbours_Å": {"B–O": 1.33, "Zn–O": 1.95, "Na–O": 2.42, "K–O": 2.61}, "neighbours": {"K1": "8 O at 2.61 to 3.31 Å [1 more O at 3.54 Å]", "K2": "7 O (6 at 2.66 to 2.93 and 1 at 3.33 Å) [2 more O at 3.63 to 3.66 Å]", "Na1": "6 O (2 at 2.43, 2 at 2.47 and 2 at 2.63 Å)", "Na2": "6 O (2 at 2.42, 2 at 2.44 and 2 at 2.49 Å)", "Zn": "4 O at 1.95 to 1.98 Å [ZnO₄ tetrahedron, angles 106 to 114°]", "B1, B2, B4 and B5": "3 O at 1.33 to 1.41 Å", "B3": "4 O (1 at 1.46, 2 at 1.47 and 1 at 1.48 Å)", "O1 and O7": "1 B at 1.33 to 1.34 Å, 1 Zn at 1.95 to 1.97 Å (B–O–Zn 115 to 119°) and 2 K at 2.61 to 2.81 Å", "O2 and O4": "2 B at 1.37 to 1.48 Å (126° apart), 1 Na at 2.47 to 2.49 Å and 1 K at 2.91 to 2.93 Å", "O3": "1 B at 1.34 Å, 1 Zn at 1.98 Å (B–O–Zn 112°) and 3 K (1 at 2.77, 1 at 2.88 and 1 at 3.11 Å)", "O5": "2 B at 1.41 Å (121° apart) and 3 K (1 at 2.67, 1 at 3.24 and 1 at 3.33 Å)", "O6": "2 B at 1.38 and 1.47 Å (124° apart) and 2 K at 2.69 and 2.78 Å", "O8": "2 B at 1.40 and 1.41 Å (121° apart) and 1 K at 3.31 Å", "O9": "1 B at 1.33 Å, 1 Zn at 1.96 Å (B–O–Zn 140°) and 2 Na at 2.44 and 2.63 Å", "O10": "2 B at 1.38 and 1.46 Å (127° apart) and 2 Na at 2.42 and 2.43 Å"}, "shortest_distances_of_other_pairs_Å": {"K–B": 3.17, "Na–Zn": 3.3, "K–Zn": 3.4, "K–K": 3.64, "Na–Na": 3.97}, "lowest_mixture_of_other_formulas": [{"formula": "K2B4O7", "space_group": "P-1", "share_of_atoms": 0.684, "formation_energy_eV_per_atom": -2.569, "structure_is_from": "the Materials Project"}, {"formula": "NaBO2", "space_group": "R-3c", "share_of_atoms": 0.21, "formation_energy_eV_per_atom": -2.435, "structure_is_from": "the Materials Project"}, {"formula": "ZnO", "space_group": "P6_3mc", "share_of_atoms": 0.105, "formation_energy_eV_per_atom": -1.636, "structure_is_from": "the Materials Project"}], "energy_above_that_mixture_meV_per_atom": 1}, "measured": ["Measured: density 2.663 g/cm³ (X-ray density)."], "structure": {"cell": {"a": 7.948, "b": 12.909, "c": 19.418, "beta": 99.77}, "sites": [["K", "8f", 0.0458, 0.0836, 0.4227], ["K", "8f", 0.0958, 0.4063, 0.9385], ["Na", "4e", 0, 0.3536, 0.25], ["Na", "4e", 0, 0.8547, 0.25], ["Zn", "8f", 0.1988, 0.3442, 0.1108], ["B", "8f", 0.0293, 0.1576, 0.5825], ["B", "8f", 0.1605, 0.3434, 0.4153], ["B", "8f", 0.216, 0.2724, 0.6693], ["B", "8f", 0.2335, 0.1729, 0.2037], ["B", "8f", 0.2361, 0.4606, 0.7055], ["O", "8f", 0.0275, 0.3801, 0.4418], ["O", "8f", 0.0534, 0.2238, 0.6386], ["O", "8f", 0.1253, 0.1234, 0.9473], ["O", "8f", 0.1426, 0.2747, 0.3602], ["O", "8f", 0.174, 0.1221, 0.5563], ["O", "8f", 0.2084, 0.3844, 0.6546], ["O", "8f", 0.2089, 0.1982, 0.1362], ["O", "8f", 0.2367, 0.0684, 0.2236], ["O", "8f", 0.2397, 0.4386, 0.1907], ["O", "8f", 0.2461, 0.2533, 0.7442]], "relaxed_in": "r²SCAN", "before_relaxation": {"source": "a calculated one from the Materials Project", "space_group": "C2/c", "cell": {"a": 8.061, "b": 13.084, "c": 19.642, "beta": 99.41}, "sites": [["K", "8f", 0.0406, 0.0808, 0.4226], ["K", "8f", 0.0924, 0.41, 0.9377], ["Na", "4e", 0, 0.3471, 0.25], ["Na", "4e", 0, 0.8489, 0.25], ["Zn", "8f", 0.202, 0.3396, 0.1105], ["B", "8f", 0.034, 0.1634, 0.5813], ["B", "8f", 0.158, 0.3371, 0.4166], ["B", "8f", 0.2178, 0.2787, 0.6671], ["B", "8f", 0.2359, 0.1686, 0.2062], ["B", "8f", 0.2366, 0.4655, 0.7044], ["O", "8f", 0.0247, 0.3751, 0.4418], ["O", "8f", 0.0567, 0.2308, 0.6363], ["O", "8f", 0.1191, 0.127, 0.9468], ["O", "8f", 0.1415, 0.268, 0.3623], ["O", "8f", 0.1778, 0.129, 0.5544], ["O", "8f", 0.2112, 0.3904, 0.6532], ["O", "8f", 0.2135, 0.194, 0.139], ["O", "8f", 0.239, 0.0646, 0.2253], ["O", "8f", 0.2409, 0.434, 0.1908], ["O", "8f", 0.2459, 0.2585, 0.7416]]}}, "notes_on_the_results": {"notes": ["Through its 6 O, each Na shares edges with 2 Na and 2 B, and corners with 2 Zn and 6 B. Through its 4 O, Zn shares corners with 2 Na and 4 B. Through their 3 O, B1 and B2 each share corners with 1 Na, 1 Zn and 2 B (B–O–B 121 to 126°). Through its 4 O, B3 shares edges with 2 Na, and corners with 4 B (B–O–B 124 to 127°). Through their 3 O, B4 and B5 each share corners with 2 Na, 1 Zn and 2 B (B–O–B 121 to 127°). That count leaves out K.", "The formation energy is relative to bcc K, bcc Na, hcp Zn, α-rhombohedral B and O₂ molecules.", "The relaxed crystal is itself among the listed phases, one from the Materials Project, and the Materials Project or the COD lists a sample in its space group.", "No moments survive from a start with parallel spins.", "The band gap is indirect, from a point near k = (0.45, 0.05, 0.03) to Γ. The least direct gap lies at Γ. Here k is in the reciprocal axes of the conventional cell."]}, "run_times": {"relaxation_and_ground_state": ["The learned potential PET-MAD, first guess at the structure, which DFT may not use (76 atoms): 21 s on 4 vCPUs (AMD EPYC).", "r²SCAN single point, 2 runs (76 atoms): 17 s (9 k-points, spin-polarised) and 24 s (42 k-points) on 16 vCPUs (AMD EPYC).", "r²SCAN relaxation (76 atoms, 9 k-points, 6 steps): 22 s on 16 vCPUs (AMD EPYC).", "r²SCAN single point with band energies, 3 runs (76 atoms, 9 k-points): from 20 s (bands at 22 k-points) to 42 s (bands at 54 k-points) on 16 vCPUs (AMD EPYC), summing to 84 s.", "Together these used 41 vCPU-minutes."]}}